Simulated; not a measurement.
{"step": "SiH3Cl* → SiH2Cl* + H*", "face": "Mo(111)", "about": "Part of a network of reactions for the thermal atomic layer deposition of Mo on itself. The slab was cut from the crystal at rev-vdW-DF2's lattice (a = 3.149 Å), and is 9.7 Å thick, with its lowest 50% of atoms held. In rev-vdW-DF2 its surface energy is 8% above that of the lowest face that was tried, (110). In rev-vdW-DF2's tests of this slab with Cl, CO and an adatom, a finer k-mesh than the energies' moved an energy of adsorption by up to 0.03 eV (1.5%), a wider cell (where the site was the same) by 0.010 eV (0.6%), and more held layers by 0.06 eV (3.7%), where the percentages are of those energies' mean size.", "method": "Plane-wave PAW DFT in our DFT code. rev-vdW-DF2 made the structures and vibrations, from starts that learned potentials proposed, and r²SCAN+rVV10, optB88-vdW and RPBE are single points on those structures. optB88-vdW is close kin to rev-vdW-DF2, so their agreement shows little, and RPBE has no dispersion, so it binds large fragments too weakly. A star marks what is adsorbed. Each fragment is alone in its cell on a clean face, where a film that grows is crowded and rough. Energies are electronic, with no zero-point energy unless they say so. The slab is Mo84, with its lowest 42 atoms held, in a cell of 1.20 nm² by 25 Å, with a dipole correction. Its k-mesh is 2×2 shifted for structures and 3×3 shifted for energies, which are extrapolated from a Gaussian smearing of 0.2 eV. Each energy had a search for lower electronic states. rev-vdW-DF2's also tested for a magnet, and the other methods have spin only where it found one. Wavenumbers are with the slab held still, so by the reduced mass the stretch of a bond to one of its atoms is too low, by up to about half where that atom is much the lighter. Reactants and products are each at their lowest found, and apart, from runs that aren't among those timed here. For a metal complex that any cycle doses, a whole silane, H2, O2, O3 and N2O, that is only among the forms in which it lands from the gas. Free molecules and solids were relaxed in rev-vdW-DF2 too, in cells and meshes of their own, and each method has one cutoff for them and the slab. Atoms count as bonded within 1.22 times the sum of their covalent radii plus 0.1 Å, and hollows of different stacking aren't told apart.", "search": "The learned potential PET-MAD began 18 scans and 40 guesses with the bonds half made, and refined the lowest, which it also tried at 24 other places. Another learned potential climbed from 32 copies of the lowest tops. DFT tried 1 of the lowest paths, and a lower one may exist. Moves between sites and conformers are taken to be faster than the step. One calculator jumped between all these structures, which is the likely cause of any warning on its trajectory's energy.", "known_errors": ["Against 15 barriers of small molecules on Ru, Rh, Ir and NiAl, derived from measurements (three are those of functionals that match molecular beams, one of them RPBE), the mean absolute error was 0.41 eV (46% of the mean size) in rev-vdW-DF2, 0.50 (55%) in r²SCAN+rVV10, 0.35 (39%) in optB88-vdW and 0.16 (18%) in RPBE. On average rev-vdW-DF2 put the 7 from the gas 0.56 eV (77%) too low, the 5 splittings on the surface 0.29 eV (31%) too low and the 3 recombinations 0.28 eV (22%) too high. In rev-vdW-DF2, 29 differences between them of over 0.2 eV (0.87 on average) were 58% off, and 86% had the right sign. So rev-vdW-DF2 missed our pass mark (0.2 eV and 25%, with differences under 50% off and 85% right in sign). RPBE met it. Trends between faces are barely tested. No measured case had a halogen, a precursor or a large ligand, or was on Mo or a silicide.", "A random 162 steps were searched again on PET-MAD alone, about three times as hard and from another seed. In rev-vdW-DF2 its top was over 0.1 eV lower (about 14% of a typical barrier) in 24, and that much higher in 11. Only 10 of the lower ones were converged saddles that lead to the products, and those were at most 0.5 eV lower.", "As a test of the program alone, VASP made r²SCAN+rVV10 single points on the same structures for 1099 steps of smaller fragments without spin. Its barriers differed from our DFT code's by a mean 0.004 eV (0.6% of their mean size), and by at most 0.03."], "outcome": "The top is a saddle that was converged on DFT's forces, with a negative curvature along its mode. DFT relaxations from its two sides gave the structures before and after it. Those could stop at 0.05 eV/Å, so either may be a shelf and no true minimum.", "top_above_the_reactants_eV": {"rev-vdW-DF2": 0.03, "r²SCAN+rVV10": 0.03, "optB88-vdW": 0.02, "RPBE": 0.03, "range": "0.01 eV, of values near zero (0.01 eV without RPBE)"}, "top_above_the_free_molecule_eV": {"rev-vdW-DF2": -1.9, "r²SCAN+rVV10": -2.14, "optB88-vdW": -1.83, "RPBE": -1.12, "range": "1.02 eV, 58% of their mean size (0.31 eV without RPBE)", "signs": "agree"}, "reaction_energy_eV": {"rev-vdW-DF2": -1.52, "r²SCAN+rVV10": -1.76, "optB88-vdW": -1.37, "RPBE": -1.49, "range": "0.39 eV, 25% of their mean size (0.39 eV without RPBE)", "signs": "agree"}, "rates": {"about": "By transition-state theory, at kT/h over the highest in free energy of the top and the two sides, with no tunnelling, diffusion or count of equivalent paths. Where two fragments meet, a constant is per site, and is to be multiplied by both coverages. The adsorbate's atoms vibrate harmonically on a rigid slab, with imaginary modes and those under 50 cm⁻¹ raised to that, which understates the entropy of what is loosely bound.", "°C": [200, 300, 400], "forward": {"rev-vdW-DF2_zero_point_change_to_the_top_eV": -0.03, "rev-vdW-DF2_prefactor_over_the_top_at_300_°C_per_s": "7.7e+12", "log10_rate_constant_per_s": {"rev-vdW-DF2": [12.9, 12.9, 13.0], "r²SCAN+rVV10": [12.8, 12.9, 12.9], "optB88-vdW": [12.9, 13.0, 13.0], "RPBE": [12.8, 12.9, 12.9], "range": [0.1, 0.1, 0.1], "range_without_RPBE": [0.1, 0.1, 0.1]}}, "backward": {"rev-vdW-DF2_zero_point_change_to_the_top_eV": -0.02, "rev-vdW-DF2_prefactor_over_the_top_at_300_°C_per_s": "1.5e+13", "log10_rate_constant_per_s": {"rev-vdW-DF2": [-3.2, -0.3, 1.8], "r²SCAN+rVV10": [-5.8, -2.4, 0.0], "optB88-vdW": [-1.5, 1.1, 2.9], "RPBE": [-2.9, 0.0, 2.0], "range": [4.3, 3.5, 2.9], "range_without_RPBE": [4.3, 3.5, 2.9]}}, "from_the_gas": {"about": "Of an ideal gas that is trapped at every collision, and then either leaves or takes this step, on 15 sites a nm².", "collisions_per_site_and_s_at_10_Pa": [9900.0, 9000.0, 8300.0], "log10_chance_per_collision": {"rev-vdW-DF2": [0.0, 0.0, 0.0], "r²SCAN+rVV10": [0.0, 0.0, 0.0], "optB88-vdW": [0.0, 0.0, 0.0], "RPBE": [0.0, 0.0, 0.0], "range": [0.0, 0.0, 0.0], "range_without_RPBE": [0.0, 0.0, 0.0]}}}, "in_rev-vdW-DF2": {"apart": {"SiH3Cl*": "Si to 3 Mo; H to 1 Mo (×2); Cl to 1 Mo", "H*": "H to 2 Mo", "SiH2Cl*": "Si to 7 Mo; H to 1 Mo (×2); Cl to 1 Mo"}, "along_the_path": {"before": {"eV_against_the_top_on_the_structures_mesh": -0.03, "parting_Si1–H4_Å": 1.78, "bonded": "Si to 3 Mo; H to 1 Mo (×2); Cl to 1 Mo"}, "top": {"eV_against_the_top_on_the_structures_mesh": 0.0, "parting_Si1–H4_Å": 2.16, "bonded": "Si to 3 Mo; H to 1 Mo (×2); Cl to 1 Mo"}, "after": {"eV_against_the_top_on_the_structures_mesh": -0.78, "parting_Si1–H4_Å": 3.98, "bonded": "Si to 3 Mo; H to 1 Mo; H to 2 Mo; Cl to 1 Mo"}}, "at_the_top": {"bonds_to_the_slab_Å": {"Si1–Mo(s)": [2.48, 2.82, 2.84], "H3–Mo(s)": [1.92], "H4–Mo(s)": [1.8], "Cl5–Mo(s)": [2.58]}, "own_bonds_Å": {"Si1–H2": 1.5, "Si1–H3": 1.68, "Si1–Cl5": 2.26}, "bader_charge_e": -0.83, "bader_charges_e": {"Si1": 1.45, "H2": -0.61, "H3": -0.58, "H4": -0.4, "Cl5": -0.69}, "work_function_eV": {"clean": 4.27, "with_it": 4.51}, "d_band_centre_of_the_bonded_atoms_when_clean_eV": -0.12, "largest_move_of_a_slab_atom_Å": 0.11, "wavenumbers_cm-1": "310i 68 76 141 157 273 312 418 520 607 762 1202 1328 1539 2115", "structure_Å": "Si1 0.00 0.00 1.65; H2 0.03 0.83 2.89; H3 -1.65 -0.28 1.85; H4 2.10 0.51 1.63; Cl5 0.60 -2.01 2.48; Mo(s) 0.19 -0.48 -0.78; Mo(s) -2.38 -0.01 0.10; Mo(s) 1.87 1.41 0.08; Mo(s) 1.01 -2.91 0.10"}}, "doubts": ["Some of these results are doubtful; see the notes after them."], "notes_on_the_results": {"doubts": ["On PET-MAD the molecule broke as it landed in 35 of 40 tries, so it probably also has a faster way to split than this one."]}, "run_times": ["a search for a fragment's poses with the learned potential PET-MAD (89 atoms): 338 s on 16 vCPUs (Intel Xeon).", "a search for a step's saddles with the learned potential PET-MAD (89 atoms): 977 s on 16 vCPUs (Intel Xeon).", "rev-vdW-DF2 search for a saddle and its ends in our DFT code, with the learned potential PET-MAD choosing the steps (89 atoms): 456 s on 16 vCPUs (AMD EPYC).", "rev-vdW-DF2 relaxation of a slab in our DFT code (84 atoms): 71 s on 16 vCPUs (Intel Xeon).", "rev-vdW-DF2 single point on a slab in our DFT code, with a search for lower electronic states, 3 runs (84 to 89 atoms): 55 to 963 s each on 16 vCPUs (AMD EPYC, Intel Xeon).", "r²SCAN+rVV10 single point on a slab in our DFT code, with a search for lower electronic states, 2 runs (84 to 89 atoms): 183 to 269 s each on 16 vCPUs (AMD EPYC, Intel Xeon).", "optB88-vdW single point on a slab in our DFT code, with a search for lower electronic states, 2 runs (84 to 89 atoms): 81 to 284 s each on 16 vCPUs (Intel Xeon).", "RPBE single point on a slab in our DFT code, with a search for lower electronic states, 2 runs (84 to 89 atoms): 78 to 168 s each on 16 vCPUs (AMD EPYC, Intel Xeon).", "searches for saddles and their ends with a learned potential, and not DFT (89 atoms): 15 s on one shared H100.", "rev-vdW-DF2 force constants of an adsorbate by finite differences in our DFT code (89 atoms): 593 s on 16 vCPUs (AMD EPYC)."]}